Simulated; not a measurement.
{"formula": "TiIr", "space_group": "Pm-3m", "property": "dilute substitutional solute", "of": {"solute": "Bi"}, "method": {"name": "r²SCAN supercell, relaxed in a fixed cell and corrected for its strain", "program": "dft", "known_error": "In pure non-magnetic metals, plain r²SCAN missed 22 measured heats of solution by 0.13 eV on average and up to 0.5, 32 changes of volume by 0.6 Å³ and up to 3.8, with transition metals' the worst, and 18 bindings with a vacancy by 0.07 eV and up to 0.2, and all three heats at saturation were 0.3 to 0.7 eV too high; no compound was checked; no magnet was checked in this functional."}, "notes": ["One atom of Bi took the place of one of Ir or Ti in a ferromagnetic supercell of 54 atoms that repeats every 9.3 Å, and the atoms were relaxed in the fixed cell. Each of two unlike sites was calculated.", "The values leave out spin–orbit coupling.", "The remaining notes are on the crystal's structure and ground state.", "A real form can lie above another if it is made at high pressure or temperature. DFT can also misrank two forms, as r²SCAN puts rutile above anatase, and hcp Co above bcc.", "The magnetic orders were compared without spin–orbit coupling, which is strong on Ir, and can change which is lowest."], "caution": "The crystal's structure or ground state is in some doubt; see the notes after the results.", "values": {"heat_of_solution_from_its_element_eV": null, "heat_of_solution_at_saturation_eV": null, "change_of_volume_Å3_per_solute_atom": null}, "structure": {"cell": {"a": 3.106}, "sites": [["Ti", "1a", 0, 0, 0], ["Ir", "1b", 0.5, 0.5, 0.5]], "relaxed_in": "r²SCAN", "starting_structure": "a calculated one from the Materials Project"}, "ground_state": {"method": "r²SCAN", "program": "dft", "energy_above_hull_meV_per_atom": 112, "magnetic_order": "ferromagnetic"}, "notes_on_the_results": {"notes": ["With the Bi on Ir, a check fails. Of the 27 atoms over 5.2 Å away, it moves 1 by more than the 0.5 Å that is allowed. The largest such move is Ir's 0.57 Å, so the supercell may be too small for it, or the crystal unstable. The crystal itself has a lower form, into which the defect lets it relax. With the atom put back, the supercell of 54 atoms relaxes to 24 meV per atom under the crystal, or 1.28 eV in all. There Ir has moved furthest, by 0.44 Å, and to within 0.1 Å the space group is Pm. It seems to shift the Fermi level of so small a supercell, which can make its energy far too high. It changes the moments of atoms over 5.2 Å away by up to 0.4 μB, so the supercell has left the crystal's magnetic state. With the Bi on Ti, a check fails. The crystal itself has a lower form, into which the defect lets it relax. With the atom put back, the supercell of 54 atoms relaxes to 23 meV per atom under the crystal, or 1.26 eV in all. There Ir has moved furthest, by 0.47 Å, and to within 0.1 Å the space group is P1. It seems to shift the Fermi level of so small a supercell, which can make its energy far too high. It changes the moments of atoms over 5.2 Å away by up to 0.4 μB, so the supercell has left the crystal's magnetic state. So the numbers below are only as calculated, and none counts as a value.", "Its heat of solution on Ir is 1.64 eV, counted from rhombohedral Bi (space group R-3m). By these energies the host lies above a mixture of other phases, and so can't grow in equilibrium. The conditions that those would set stand in for its growth, with a chemical potential, counted from the element at 0 K, of −1.14 eV for Ir. The heat would be 2.12 eV on Ti. None of the compounds of Bi that were calculated would form first in that growth, so the heat at saturation is the same. The higher the heat at saturation, the less dissolves. The host lies 50 meV per atom above its competing phases of other formulas, and is taken as level with them for the chemical potentials, which is a convention: setting them by the host and some of those phases could move a heat by many times that much.", "With the Bi on Ir, relaxing moves the nearest atoms: 8 Ti by between 0.15 Å inwards and 0.81 Å outwards; 6 Ir by 0.01 to 0.12 Å outwards. The Bi ends 0.59 Å off the site, and as nearest neighbours has 3 Ir at 2.77 to 2.88 Å and 8 Ti at 2.84 to 3.13 Å. By the cell's stress and the host's bulk modulus, each atom of Bi would swell the crystal by 13.4 Å³, or 89% of a mean atom's volume. For the fixed cell's strain, 0.10 eV has been taken off its energy there. For a large misfit, larger cells changed the heats by up to 0.2 eV in our three tests, and may change them by more. The solute is set against the supercell relaxed without it, which lies 1.28 eV under the undistorted crystal. The Bi has next to no moment. It changes the crystal's net moment by −19.05 μB. The supercell loses most of its net moment, so a lone defect's effect on the moment may be very different.", "No site between the atoms was calculated. Each cell was relaxed again after the Bi had been pushed 0.3 Å off its place, so that no symmetry could hold it. That lowered the cell's energy by 1.90 eV for the lone Bi on Ir and 0.88 eV for the lone Bi on Ti, and the results above are for those forms. A lower form may still have been missed. Zero-point motion and the entropy of vibrations are left out.", "The remaining notes are on the crystal's structure and ground state.", "The crystal lies 112 meV per atom above another structure of this formula, one from OQMD in space group Cmmm.", "DFT often gives a metal weak moments that the real one lacks, so this one's may not be real."]}, "run_times": {"this_property": ["Choice of a supercell: 4 s on 16 vCPUs (Intel Xeon).", "r²SCAN single point, 3 runs (2 atoms, 6,912 k-points, spin-polarised): 17 to 18 s each on 4 vCPUs (Intel Xeon), summing to 52 s.", "r²SCAN single point, 4 runs (54 atoms, 256 k-points): from 58 s to 5.6 min on 16 vCPUs, summing to 14 min.", "r²SCAN single point, 2 runs (54 atoms, 256 k-points, spin-polarised): 18 to 20 min each on 32 vCPUs (Intel Xeon).", "r²SCAN relaxation in a fixed cell, 11 runs (54 atoms, 3×3×3 k-mesh): from 30 s (spin-polarised, 6 steps) to 25 min (spin-polarised, 17 steps) on 16 vCPUs, summing to 76 min.", "Together these used 44 vCPU-hours.", "Its runs, timed or not, include those on the perfect crystal, but not any shared ones behind its elements' energies and its competing phases."]}}